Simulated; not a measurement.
{"formula": "Rb2Sc2SnS6", "space_group": "C2/m", "property": "spin–orbit splittings at the band edges", "method": {"name": "r²SCAN with spin–orbit coupling", "program": "dft", "known_error": "In our tests on 11 semiconductors with no atom heavier than tellurium, r²SCAN's split-off energies were typically 5% under the measured ones (in Carrier and Wei, arXiv:cond-mat/0403409), while its gaps are usually too narrow, and its spin splittings have had only one test against measurement (Sakano et al., arXiv:1205.3005)."}, "notes": ["The bands, and so the gap, were made self-consistent with spin–orbit coupling, with no atom moved.", "The crystal has an inversion, which with time reversal keeps every level twofold, so no band's spins are split.", "Coordinates of k are in the reciprocal axes of the conventional cell.", "The remaining notes are on the crystal's structure and ground state.", "The gap in r²SCAN+rVV10 is typically 20 to 30% too narrow, by our tests."], "structure": {"cell": {"a": 6.499, "b": 11.272, "c": 8.089, "beta": 105.87}, "sites": [["Rb", "4g", 0, 0.1683, 0], ["Sc", "4h", 0, 0.3327, 0.5], ["Sn", "2c", 0, 0, 0.5], ["S", "4i", 0.2678, 0, 0.3182], ["S", "8j", 0.2282, 0.1646, 0.6829]], "relaxed_in": "r²SCAN+rVV10", "starting_structure": "a calculated one from the Alexandria database"}, "values": {"r²SCAN_gap_without_the_coupling_eV": 1.6, "r²SCAN_gap_with_the_coupling_eV": 1.57, "valence_top_at": "Γ", "conduction_bottom_at": "near k = (0.33, 1, −0.17)", "valence_spin_splitting_meV": 0, "valence_spin_splitting_coefficient_α_eV_Å": 0, "conduction_spin_splitting_meV": 0, "conduction_spin_splitting_coefficient_α_eV_Å": 0}, "ground_state": {"method": "r²SCAN+rVV10", "program": "dft", "energy_above_hull_meV_per_atom": 13, "magnetic_order": "none"}, "notes_on_the_results": {"notes": ["Without the coupling, neither edge is a threefold level that lies clear of the other bands, so no split-off energy is given."]}, "run_times": {"this_property": ["r²SCAN single point, 2 runs (11 atoms): 5 s (40 k-points) and 10 s (180 k-points) on 4 vCPUs (AMD EPYC).", "r²SCAN single point with band energies, 2 runs (11 atoms, 40 k-points): 5 s (bands at 78 k-points) and 11 s (bands at 77 k-points) on 16 vCPUs.", "r²SCAN single point with band energies, 3 runs (11 atoms, 40 k-points): from 6 s to 12 s (both of those: bands at 17 k-points) on 4 vCPUs, summing to 27 s.", "r²SCAN+SOC single point with band energies (11 atoms, 40 k-points, with a search for the band edges over many further k-points): 13 s on 16 vCPUs (Intel Xeon).", "Together these used 11 vCPU-minutes."]}}